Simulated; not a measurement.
{"formula": "MgB", "space_group": "R-3m", "property": "phonon-limited electrical resistivity", "method": {"name": "Harmonic phonons and their coupling to the electrons by linear response in r²SCAN, without spin–orbit coupling, and then the Boltzmann equation, whose result our own script scales to the converged plasma energy", "program": "dft", "known_error": "In our tests it gave 0.35 to 1.6 times the measured resistivities of 37 compounds, and typically 0.85 times."}, "notes": ["The mesh of phonons stands for a supercell 12 Å wide. The electrons' smearing of 0.4 eV, with which the phonons were calculated, can hide a weak charge-density wave. For the sums over the Fermi surface, the phonons and their coupling were interpolated onto a much denser mesh.", "The resistivity that is given without an axis is the inverse of the conductivity's mean over directions, the mean free path is a mean too, and the plasma energy a root mean square.", "The wire is a square one along the best of three directions at right angles, whose walls scatter every electron diffusely. Wires in other directions may differ: in our two tests on cubic metals, they gave up to 7% more in NiAl, and about twice as much in ReO₃.", "The mean free path isn't scaled to the converged plasma energy, and its convergence with the mesh for the Fermi surface wasn't checked. With an eighth of the points on the mesh for the Fermi surface, the resistivity comes out within 1%, and the wire's differs by under 1%. The full mesh's density of states is within 3% of the converged one. The phonons' own mesh wasn't refined.", "In our tests on 20 superconductors, λ in r²SCAN was typically 1.5 times the value inferred from experiment."], "values": {"resistivity_300K_microohm_cm": 5.8, "resistivity_by_axis_300K_microohm_cm": {"a": 5.0, "c": 8.3}, "resistivity_rise_300K_percent_per_K": 0.56, "resistivity_77K_microohm_cm": 0.26, "resistivity_of_8nm_wire_along_best_of_three_axes_300K_microohm_cm": 19, "current_weighted_mean_free_path_300K_nm": 29, "drude_lifetime_300K_fs": 25, "electronic_thermal_conductivity_by_wiedemann_franz_300K_W_per_m_K": 130, "plasma_energy_eV": 5.8, "plasma_energy_by_axis_eV": {"a": 6.2, "c": 4.9}, "root_mean_square_fermi_speed_1e6_m_per_s": 0.83, "states_of_both_spins_at_fermi_level_per_eV_per_atom": 0.23, "electron_phonon_coupling_lambda": 0.4, "transport_electron_phonon_coupling": 0.27, "phonon_energy_below_which_half_of_the_transport_coupling_lies_meV": 58, "phonon_energy_below_which_half_of_the_resistivity_at_77K_lies_meV": 26}, "structure": {"cell": {"a": 3.122, "c": 17.937}, "sites": [["Mg", "6c", 0, 0, 0.0925], ["B", "6c", 0, 0, 0.3331]], "relaxed_in": "r²SCAN", "starting_structure": "a calculated one from the Alexandria database"}, "ground_state": {"method": "r²SCAN", "program": "dft", "energy_above_hull_meV_per_atom": 11, "magnetic_order": "none"}, "notes_on_the_results": {"notes": ["In μΩ cm, the resistivity is 1207 times the transport coupling, λ_tr, over the square of the plasma energy in eV, times 0.66 for how fully 300 K excites the phonons, and times 0.88 for the rest: the current favours the states that scatter least, and the bands change within kT of the Fermi level. The rise with temperature and the value at 77 K are by Ziman's formula, which at 77 K lay 10 to 80% above the full Boltzmann equation in our tests."]}, "run_times": {"this_property": ["r²SCAN single point (4 atoms, 256 k-points): 5 s on 4 vCPUs (AMD EPYC).", "r²SCAN relaxation (4 atoms, 864 k-points, 4 steps): 9 s on 4 vCPUs (Intel Xeon).", "r²SCAN relaxation (4 atoms, 4,624 k-points, 3 steps): 7 s on 16 vCPUs (AMD EPYC).", "r²SCAN DFPT electron–phonon coupling with its ground state, Boltzmann resistivity and Eliashberg equations (4 atoms, 864 k-points, 32-point q-mesh, 16,384-point fine k- and q-mesh): 6.0 min on 16 vCPUs (AMD EPYC).", "Together these used 99 vCPU-minutes."]}}